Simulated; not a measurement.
{"property": "XPS core-level shifts at a defect", "host": "wurtzite GaN", "formula": "GaN", "space_group": "P6_3mc", "defect": "B on a site of Ga next to an interstitial Li", "symbol": "B_Ga–Li_i(+1)", "charge": 1, "series": ["Core-level shifts of B in wurtzite GaN", "Core-level shifts of Li in wurtzite GaN", "Core-level shifts of the host's atoms around a guest on a site of Ga next to an interstitial Li in wurtzite GaN"], "method": "Every value is calculated by DFT, and not measured, in the plane-wave PAW program VASP 6.6.1. The cell has 156 sites, on a lattice from r²SCAN in our DFT code, with one mean-value k-point, a cutoff of 410 eV, a finer grid for the density than usual and the PAW files B_GW, Ga_d_GW, Li_GW and N. The start is the lowest state of this charge in an earlier search of many sites, shapes and spins, in r²SCAN and HSE06. Its relaxation is in the meta-GGA r²SCAN, as a closed shell. That state's bonds, charges and core levels are used to choose at most three atoms, within 5.5 Å of the defect. On that structure, r²SCAN, the screened hybrid HSE06 and the GGA PBEsol give each one's binding energy as the difference of two total energies (ΔSCF), without and with a whole core hole. Its electron leaves the cell, the valence electrons relax, and the atoms and the other core electrons are held. The hole has no spin, and there is no spin–orbit coupling. Such an energy holds a constant of the PAW file, so only its shift is given, from a reference in the same supercell. Our own code aligns each cell with the perfect one by its far atoms' core levels, and takes out the potential of a charged defect's images, as Kumagai and Oba's point charges (Phys. Rev. B 89, 195205) in the crystal's calculated static permittivity. Bader charges are from critic2, with the smooth valence density summed in the whole density's basins, so they can differ from all-electron ones. The warm-ups start from neutral atoms' density, which in a charged cell draws a harmless warning from VASP's mixer (BRMIX).", "definitions": "A positive shift is to a higher binding energy. It's that between two peaks of one sample, with one Fermi level, in the limit of few defects. A defect that moves the Fermi level also moves all the peaks together, which isn't counted. A charged defect's own potential is counted, with no screening by free carriers or by a nearby defect of the other sign. The initial-state part is from the Kohn–Sham core level in the ground state, and the screening part is the rest, which is negative where the electrons screen the hole better than at the reference. The final state is the one that an SCF with a closed shell reached, and there are no satellites, widths or intensities. Few atoms lie beside a dilute defect, so a shift doesn't show that its peak could be seen. A small v is a vacancy.", "lab_check": "This method missed its lab check, whose mark was a mean miss of 25%. On 36 shifts of a host's atom with one or two known bonds changed, r²SCAN's mean miss was 0.63 eV, or 56% of the measured shifts' mean size (59% in HSE06 and 52% in PBEsol). Of the 34 that were measured at 0.3 eV or more, it gave 33 the right sign and 1 almost no shift, but it gave the smaller shift of Si–H in silicon the wrong sign. All are lines of O, C, Si, Ge or As, so no metal's line was checked, and none was measured at a lone defect in a bulk crystal. They are of the same bond at a surface, at an interface or in a film, where its strain, screening and charge differ. Our shift was too large in 13 of the 14 where our defect was charged (mostly O–H), and too small in 15 of the 22 where it was neutral. On 6 shifts between two forms of a guest, mostly in heavily doped or implanted samples, r²SCAN's mean miss was 2.55 eV (89%), with every sign right. Most of that miss is from two shifts in SiO₂ between forms of opposite charge, which it made about 2.5 times too large.", "known_error": "In our tests in r²SCAN, a cell about twice as large moved 35 shifts at 16 charged defects by a mean 0.02 eV (1.5% of their mean size) and at most 0.08, and 12 shifts at 6 neutral ones by a mean 0.04 eV (6%) and at most 0.15, at a deep defect in silicon. A cutoff of 600 eV with harder PAW files for the light elements moved 20 shifts by a mean 0.01 eV (0.7%). Like atoms' core levels in the perfect cells differ by up to 0.04 eV, and mostly by under 0.01, so a shift of under 0.1 eV means little. Searching 61 defects again, with three times the random moves, found a lower state at 7 of their 183 stable charges (4%).", "notes": ["In our test on one pair of gas molecules, the frozen core of this PAW file for B made the B 1s shift 7% larger than all-electron ΔSCF's in PySCF."], "lines": [{"line": "B 1s", "atom": "B1", "which": "the defect's own B", "neighbours_in_r²SCAN": "4 N at 1.58 to 1.78 Å and 1 Li at 2.11 Å", "Bader_charge_in_r²SCAN_e": 2.13, "against": "the line of B_Ga(0) in the same crystal", "shift_eV": {"r²SCAN": 0.58, "HSE06": 0.61, "PBEsol": 0.57}, "agreement_between_methods": "The three methods agree on the sign. They span 0.04 eV, or 7% of their mean size.", "parts_in_r²SCAN_eV": {"initial_state": 0.63, "screening": -0.05}, "alignment_and_images_included_in_r²SCAN_eV": 0.33, "reference_sites_in_r²SCAN": [{"neighbours": "4 N at 1.66 to 1.68 Å", "Bader_charge_e": 2.17}]}, {"line": "Li 1s", "atom": "Li2", "which": "the defect's own Li", "neighbours_in_r²SCAN": "5 N at 1.87 to 2.29 Å, 1 B at 2.11 Å and 5 Ga at 2.25 to 2.54 Å", "Bader_charge_in_r²SCAN_e": 0.81, "against": "the line of Li_Ga(-2) in the same crystal", "shift_eV": {"r²SCAN": 3.76, "HSE06": 3.78, "PBEsol": 3.55}, "agreement_between_methods": "The three methods agree on the sign. They span 0.23 eV, or 6% of their mean size.", "parts_in_r²SCAN_eV": {"initial_state": 4.19, "screening": -0.43}, "alignment_and_images_included_in_r²SCAN_eV": 1.02, "reference_sites_in_r²SCAN": [{"neighbours": "4 N at 2.03 to 2.04 Å", "Bader_charge_e": 0.83}]}, {"line": "N 1s", "atom": "N4", "which": "the N whose bonds the defect changes most, or one of several such, which is on or near a site of its own, 1.7 Å from the nearest part of the defect", "neighbours_in_r²SCAN": "1 B at 1.68 Å, 3 Ga at 2.01 to 2.05 Å and 1 Li at 2.29 Å", "Bader_charge_in_r²SCAN_e": -1.74, "against": "the line of N in the perfect crystal", "shift_eV": {"r²SCAN": 0.69, "HSE06": 0.71, "PBEsol": 0.68}, "agreement_between_methods": "The three methods agree on the sign. They span 0.03 eV, or 4% of their mean size.", "parts_in_r²SCAN_eV": {"initial_state": 0.76, "screening": -0.07}, "alignment_and_images_included_in_r²SCAN_eV": 0.27, "reference_sites_in_r²SCAN": [{"neighbours": "4 Ga at 1.95 Å", "Bader_charge_e": -1.61}]}], "structure_in_r²SCAN": {"shape": "One B lies on a 4-fold site of Ga, with 4 N at 1.58 to 1.78 Å and 1 Li at 2.11 Å. One Li lies between the sites, with 5 N at 1.87 to 2.29 Å, 1 B at 2.11 Å and 5 Ga at 2.25 to 2.54 Å. Those two atoms are 2.11 Å apart.", "largest_force_eV_per_Å": 0.03, "triplet_above_the_closed_shell_at_this_structure_and_k_point_eV": 3.12, "nearest_and_most_shifted_atoms": {"columns": "atom, x, y and z (Å from the defect's middle), Bader charge (e), and initial-state shift (eV; B 1s, Ga 2p, Li 1s and N 1s) from its own site in the perfect crystal, or for one of the defect's own atoms from its reference", "rows": ["B1 0.778 -0.451 -0.554 +2.13 +0.63", "Li2 -0.777 0.451 0.554 +0.81 +4.19", "N3 2.075 -1.197 -1.052 -1.78 +0.64", "N4 -0.648 -1.190 -1.033 -1.74 +0.76", "N5 0.705 1.159 -1.034 -1.74 +0.76", "N6 0.732 -0.421 1.228 -1.73 +0.67", "N7 -0.860 2.294 1.420 -1.65 +0.57", "N8 -2.415 -0.403 1.420 -1.65 +0.57", "Ga9 -2.501 -0.453 -0.577 +1.56 +0.81", "Ga10 -0.858 2.396 -0.577 +1.56 +0.81", "Ga11 0.788 1.423 2.099 +1.57 +0.62", "Ga12 -0.835 -1.391 2.099 +1.57 +0.62", "Ga13 -2.504 1.446 2.128 +1.59 +0.51", "N14 -2.457 1.419 -1.128 -1.62 +0.48", "Ga15 2.265 -1.306 -3.050 +1.61 +0.38", "Ga16 3.828 -0.393 -0.487 +1.61 +0.39"]}, "references": {"B_Ga(0)": "One B lies on a 4-fold site of Ga, with 4 N at 1.66 to 1.68 Å.", "Li_Ga(-2)": "One Li lies on a 4-fold site of Ga, with 4 N at 2.03 to 2.04 Å."}, "primitive_cell_Å": ["3.1839 0.0000 0.0000", "-1.5920 2.7574 0.0000", "0.0000 0.0000 5.1846"], "supercell_matrix": [[3, -1, 1], [-2, -3, 2], [1, -2, -2]], "nearest_image_Å": 12.6}, "run_times": ["r²SCAN relaxation in VASP, with core levels and a triplet's single point, 3 runs (156 to 157 atoms): 773 to 1,097 s each on 16 vCPUs (AMD EPYC, Intel Xeon).", "r²SCAN relaxation of the perfect cell in VASP, with core levels (156 atoms): 701 s on 16 vCPUs (AMD EPYC).", "r²SCAN single point in VASP, and its Bader charges in critic2, 4 runs (156 to 157 atoms): 462 to 685 s each on 16 vCPUs (AMD EPYC, Intel Xeon).", "r²SCAN single points without a core hole and with each, in VASP, from a semilocal warm-up, 4 runs (156 to 157 atoms): 958 to 1,760 s each on 16 vCPUs (AMD EPYC, Intel Xeon).", "HSE06 single point without a core hole, in VASP, from a semilocal warm-up, 4 runs (156 to 157 atoms): 2,393 to 3,015 s each on 16 vCPUs (AMD EPYC, Intel Xeon).", "HSE06 single point with a core hole, in VASP, from a semilocal warm-up, 6 runs (156 to 157 atoms): 1,786 to 2,748 s each on 16 vCPUs (AMD EPYC, Intel Xeon).", "PBEsol single points without a core hole and with each, in VASP, from a semilocal warm-up, 4 runs (156 to 157 atoms): 486 to 781 s each on 16 vCPUs (AMD EPYC).", "PBEsol single point without a core hole, in VASP, from a semilocal warm-up (156 atoms): 181 s on 16 vCPUs (Intel Xeon)."]}